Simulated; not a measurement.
{"material": "amorphous Al₂₁Si₁₀Te₆₉ oxide", "nominal_atomic_percent": {"Al": 7.25, "O": 65.46, "Si": 3.45, "Te": 23.83}, "how_its_cells_were_made": "The learned potential PET-MAD-S 1.6 cooled 6 melts of about 101 atoms (starting temperature 2900 to 3100 K) at 63 to 69 K/ps, with its pressure corrected to DFT's, to 45% of their starting temperature, and then to 300 K in a few ps. VASP, in r²SCAN+rVV10 without spin, then relaxed each glass's atoms and volume at 0 K. Springs kept the hot anions from pairing. So fast a quench leaves more disorder than a real glass has, and the composition may really crystallise or unmix.", "cells": 6, "density": {"method": "The volume that VASP's r²SCAN+rVV10 gave after the learned potential's quench.", "known_error": "It was 4% from the measured density (root mean square) in 45 oxide glasses and dense films.", "g_per_cm3": 4.83}, "thermal_conductivity": {"method": "Calculated by the harmonic theory of Allen and Feldman, in r²SCAN+rVV10 without spin, by our plane-wave PAW DFT code. That relaxed each cell's atoms again at its volume, to 0.003 eV/Å, and found its force constants by perturbation theory, at 500 eV and Γ. They were interpolated to 4×4×4 wavevectors, with the long-ranged forces of the Born charges. A mode's diffusivity sums its couplings to the others by the heat flux, and we gave that sum's delta function a Gaussian's standard deviation of 1 to 1.1 meV, which is four spacings of the lower half of the modes. The modes have Bose–Einstein statistics, and the structure is frozen at every temperature. Anharmonicity, the long free paths of sound waves, any electrons' heat and a film's interfaces are left out.", "known_error": "It usually reads low, and it failed its check on films. For about 55 bulk oxide glasses at room temperature, it gave a median 0.8 of the measured value, and 0.65 to 1.1 for eight in ten. About a quarter of those were measured as diffusivities, which we multiplied by our own heat capacities. For 19 oxide and nitride films the median was 0.8 too, but that range was 0.5 to 1.6, and it predicted the changes between one laboratory's films no better than assuming none. In–Zn and In–Ga–Zn oxides read 0.45 to 0.75, and no oxide of Hf or Zr could be checked. Other temperatures are nearly unchecked, and the cold values can be much lower still, as Si₃N₄'s was at 100 K.", "numerical_tests": "In tests on three to fourteen oxide cells each, other k-points, a higher cutoff or HSE06 moved the value at 300 K by under 2%. Twice the atoms moved Al₂O₃'s by 2%, and SiO₂'s by −1 ± 8%. VASP's force constants, with our own sum, agreed within 3% in two cells.", "at_300_k_w_per_m_k": 0.545, "its_standard_error_over_the_cells": 0.009, "by_cell_at_300_k_w_per_m_k": {"1": 0.533, "2": 0.549, "3": 0.557, "4": 0.557, "5": 0.568, "6": 0.507}, "thermal_diffusivity_at_300_k_mm2_per_s": 0.269, "by_temperature_w_per_m_k": {"100 K": 0.311, "150 K": 0.404, "200 K": 0.467, "250 K": 0.512, "300 K": 0.545, "400 K": 0.587, "500 K": 0.611, "600 K": 0.626}}, "minimum_thermal_conductivity": {"method": "Cahill and Pohl's formula, for comparison, with the speeds of sound from Voigt's averages of VASP's r²SCAN+rVV10 elastic constants. For those a learned potential proposed how the ions follow a strain.", "known_error": "For about 75 oxides and nitrides, the value at 300 K was a median 1.0 times the measured one, and 0.7 to 1.6 for eight in ten. Such cells' Young's moduli average about a fifth under the measured ones, so the speeds are probably a tenth low.", "longitudinal_and_transverse_speeds_km_per_s": [3.72, 2.17], "at_300_k_w_per_m_k": 0.69, "at_high_temperature_w_per_m_k": 0.74}, "thermodynamics": {"method": "Our harmonic sums over the same r²SCAN+rVV10 modes of our DFT code, at constant volume.", "known_error": "They weren't checked against measurements. They leave out anharmonicity, expansion, the glass transition and the configurational entropy.", "heat_capacity_j_per_g_k": {"100 K": 0.193, "150 K": 0.274, "200 K": 0.336, "250 K": 0.384, "300 K": 0.42, "400 K": 0.47, "500 K": 0.5, "600 K": 0.518}, "vibrational_entropy_at_300_k_j_per_k_and_mole_of_atoms": 21.3, "zero_point_energy_mev_per_atom": 71.3}, "vibrations": {"method": "Our sums over the same harmonic r²SCAN+rVV10 modes and Allen–Feldman diffusivities of our DFT code, with the cells pooled. A participation ratio is 1 where all atoms share a mode's energy equally.", "known_error": "They weren't checked against measurements. In four cells of various glasses, VASP's wavenumbers agreed within about 5 cm⁻¹ (root mean square). So small a cell describes the lowest band poorly, and overstates a localised mode's participation ratio.", "columns": ["per cent of the modes", "their mean diffusivity in mm²/s", "per cent of the conductivity at 300 K", "their mean participation ratio at Γ", "per cent of the infrared intensity at Γ, by the Born charges of every cell"], "by_wavenumber_per_cm": {"0 to 100": [13.6, 0.433, 29.4, 0.27, 1.6], "100 to 200": [17.7, 0.291, 25.0, 0.37, 5.3], "200 to 300": [15.7, 0.265, 18.7, 0.38, 10.5], "300 to 400": [12.6, 0.229, 11.6, 0.33, 12.5], "400 to 500": [9.5, 0.154, 5.1, 0.21, 9.9], "500 to 600": [8.0, 0.14, 3.3, 0.17, 14.8], "600 to 700": [7.5, 0.202, 3.6, 0.17, 15.3], "700 to 800": [6.4, 0.174, 2.1, 0.14, 10.9], "800 to 900": [4.8, 0.124, 0.9, 0.08, 9.2], "900 to 1000": [2.6, 0.092, 0.3, 0.06, 5.7], "1000 to 1100": [1.2, 0.048, 0.1, 0.03, 2.9], "1100 to 1200": [0.4, 0.03, 0.0, 0.02, 1.3]}}, "dielectric_response": {"method": "Perturbation theory in r²SCAN+rVV10 by our DFT code, on a shifted 2×2×2 mesh, with the ions' part from the harmonic modes at Γ. One soft mode can dominate that part in a cell, so these are medians over every cell.", "known_error": "These weren't themselves checked against measurements. In 356 oxide cells both constants were a median 2% above those of a method in VASP, whose static constant erred by about 25% against measured oxides. That one was 1.6 to 1.8 times too high for five of nine films with much La or Zr, and only 0.4 to 0.6 of the four highest measured constants, those of Nb₂O₅, SrTa₂O₆, LaLuO₃ and a bismuth borate.", "electronic_dielectric_constant": 3.85, "static_dielectric_constant": 15.5, "mean_born_charges_e": {"Al": 3.14, "O": -2.03, "Si": 3.61, "Te": 4.09}}, "run_times": ["r²SCAN+rVV10 relaxation, perturbation theory with a field and Allen–Feldman sums in our DFT code, 6 runs (99 to 104 atoms): 525 to 748 s each on 16 vCPUs (AMD EPYC)."]}